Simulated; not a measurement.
{"material": "amorphous SiO₂/largely crystalline HfO₂ with an oxide layer of 75% Sc and 25% Ba", "family": "dipole layers between amorphous silica and largely crystalline hafnia", "design": {"dopant": "Ba", "codopant": "Sc", "share": 75}, "added_cations_1e14_per_cm2": {"Ba": 1.81, "Sc": 5.44}, "method": "Learned potentials made this structure. NEP89 quenched the two films, and PET-MAD relaxed them, and then, with every mass set to 25 u, melted the middle of the stack at 5000 K, held it at 3200 K for 4.5 ps, cooled it to 1400 K in 9 ps and then to 100 K, and relaxed it. r²SCAN at 500 eV (PAW, Γ point, dipole correction) then relaxed it for up to 12 steps, towards 0.12 eV/Å. Atoms tagged 0 stayed where the potentials put them, and those tagged 2 moved as one body. The undoped stacks' and crystalline oxides' values were calculated beforehand in the DFT code, with the same PAW files. A threshold shift is the vacuum step of a blank, which is the same stack with a layer of HfO₂, less this stack's.", "check_against_measurements": "This method missed its check: for six elements, differences between mean shifts were 0.32 V off, where 0.25 was allowed and predicting no change gives 0.44. That supports a large change's direction, and not its size. The other quantities are unchecked. No measured shift was compared for Ba. Measured with Sc alone, in other stacks: −0.05 V for a whole film of its oxide, with fixed charge taken out (Adachi et al., ECS Transactions 11(4), 157, 2007).", "limits": "There is no silicon channel, gate metal or fixed charge, and the layer was put at the interface by hand. The potentials have no explicit long-range electrostatics. PET-MAD's energies favour large dipoles more than r²SCAN's do, so it probably exaggerates differences between layers. The slab's free faces can set its gap. The melt's height is fixed by an assumed volume for each oxide, which the added thickness mostly repeats.", "note": "This is one small glass. Its step scatters from glass to glass by 0.6 to 1.2 V, depending on the layer, so only the mean of many is a prediction. A state's shares are as the DFT code divides it among the atoms, and another division would give other shares.", "zero_of_the_shifts": "The blank only adds HfO₂ to HfO₂, which should shift nothing, yet its vacuum step lies 0.26 ± 0.05 V from that of the stack with no layer, for an unknown cause. So the zero of these shifts is unsure by about that much, and those from the blank were mostly more negative than the measured ones.", "threshold_shift_of_all_cells_V": {"mean": -0.555, "standard_error": 0.081, "cells": 128, "mean_from_the_stack_with_no_layer": -0.291}, "r2SCAN": {"vacuum_step_hafnia_less_silica_eV": -0.705, "slab_gap_eV": 3.636, "highest_filled_state_shares": {"O": 0.94, "Si": 0.02, "Hf": 0.03, "Ba": 0.0, "Sc": 0.01}, "lowest_empty_state_shares": {"O": 0.18, "Si": 0.01, "Hf": 0.02, "Ba": 0.0, "Sc": 0.79}, "threshold_shift_V": -0.866, "largest_force_left_eV_per_angstrom": 1.796, "dopants": {"Ba": {"effective_coordination_number": 5.42, "oxygen_bond_angstrom": 2.715, "share_of_its_oxygens_on_Si": 0.45, "share_of_its_oxygens_on_Hf": 0.73}, "Sc": {"effective_coordination_number": 4.43, "oxygen_bond_angstrom": 2.061, "share_of_its_oxygens_on_Si": 0.43, "share_of_its_oxygens_on_Hf": 0.65}}, "Si_O_Si_bridges": 40, "oxygens_on_one_Si": 16, "O_O_bonds": 0}, "structure_from_the_learned_potentials": {"cell_angstrom": [10.5, 10.5, 29.0], "elements": "O Si Si O O Si Si O O Si O O O O O O Si Si O O O O O Si O O O O O Si O O Si Si Si O O O O O Si O Si O O Si O Si O O O O O O Si Si Si O Si O Si O O O O O Si Si Si O O O O O O O Hf O O Hf Hf O Hf O Hf O O Hf O O O Hf O O Hf O Hf O O Hf O O O O Hf O O O Hf Hf O O O Hf O Hf O Hf O O O Hf O Hf O Hf O O O Hf O O Hf O O Hf O Hf O O O Hf O O Ba O O Sc Ba Sc O Sc O Sc O O O O O O Sc Sc O", "tags": "0111011010010010000011001111000001011000110100110100011000110100110110001221211212112121121222211112112222122112222121112112211212111221221121221111111111111111111", "positions_angstrom": [[3.617, 1.126, 7.43], [1.508, 1.351, 10.85], [7.338, 8.979, 17.142], [10.16, 5.19, 13.162], [2.63, 7.328, 5.603], [6.364, 7.04, 12.645], [5.225, 1.48, 13.017], [6.095, 4.151, 5.84], [8.022, 1.008, 10.23], [1.507, 3.139, 6.226], [9.418, 0.23, 6.057], [1.387, 7.776, 9.87], [2.141, 4.634, 5.987], [0.182, 6.115, 6.049], [6.096, 2.888, 10.217], [10.441, 2.784, 5.894], [6.279, 2.517, 6.03], [1.749, 6.162, 6.379], [7.219, 9.412, 6.909], [8.988, 1.961, 7.98], [6.725, 1.76, 12.433], [8.515, 3.357, 11.279], [2.459, 2.173, 5.329], [8.832, 9.543, 7.01], [6.656, 8.583, 12.894], [4.263, 2.78, 13.157], [7.783, 6.169, 12.835], [3.133, 9.205, 13.436], [9.32, 8.074, 6.614], [2.61, 7.685, 8.699], [4.846, 8.746, 6.37], [6.202, 2.205, 7.629], [6.778, 5.261, 6.831], [2.409, 9.15, 14.912], [9.443, 6.507, 6.985], [0.152, 1.172, 9.973], [5.102, 4.303, 15.497], [1.699, 2.822, 7.821], [9.465, 6.393, 8.617], [7.808, 2.2, 5.579], [9.384, 6.625, 12.788], [5.736, 6.805, 11.088], [3.26, 8.761, 6.146], [9.709, 7.049, 11.234], [5.09, 1.649, 5.314], [9.194, 1.832, 6.355], [2.795, 1.697, 9.915], [3.382, 9.802, 11.952], [9.324, 9.931, 8.508], [0.747, 5.2, 10.348], [3.969, 6.852, 9.012], [2.619, 8.9, 7.624], [6.53, 4.688, 8.33], [1.958, 10.443, 11.52], [7.381, 2.275, 11.026], [3.077, 2.262, 8.457], [6.088, 8.315, 7.276], [6.265, 6.781, 6.786], [0.107, 6.634, 9.9], [1.273, 2.598, 11.84], [3.602, 1.123, 5.799], [3.942, 8.718, 10.821], [8.343, 5.433, 6.486], [1.749, 6.509, 7.987], [5.542, 0.849, 14.476], [0.958, 9.873, 15.169], [5.746, 3.326, 8.708], [9.263, 0.899, 9.191], [4.995, 7.73, 10.011], [5.972, 8.356, 8.909], [3.092, 10.142, 5.296], [4.138, 3.494, 8.557], [1.396, 0.802, 17.918], [0.291, 7.9, 21.68], [0.34, 9.651, 23.635], [8.891, 8.702, 16.733], [1.706, 9.649, 22.16], [9.737, 7.723, 13.895], [4.274, 2.889, 19.502], [6.954, 2.642, 22.179], [0.182, 7.96, 19.569], [5.543, 0.897, 21.69], [7.926, 2.828, 17.472], [4.057, 0.534, 18.483], [9.546, 4.393, 23.271], [9.542, 6.486, 19.031], [8.398, 9.647, 23.7], [0.496, 4.595, 19.356], [1.219, 2.621, 19.93], [8.066, 4.392, 21.892], [6.085, 2.022, 17.494], [6.954, 6.143, 22.178], [3.141, 9.647, 23.694], [8.4, 6.147, 23.7], [1.705, 2.648, 22.157], [6.361, 9.608, 20.152], [5.622, 7.669, 19.613], [6.794, 10.319, 17.861], [4.578, 5.94, 18.969], [6.958, 9.644, 22.174], [1.619, 9.68, 19.976], [4.11, 8.378, 18.518], [5.584, 2.643, 23.651], [5.539, 4.392, 21.692], [1.704, 6.149, 22.16], [2.82, 7.9, 21.876], [10.074, 6.022, 16.25], [8.069, 7.894, 21.887], [9.544, 7.895, 23.27], [5.643, 4.426, 19.561], [6.815, 6.088, 20.169], [5.54, 7.888, 21.692], [8.399, 2.642, 23.704], [9.547, 0.896, 23.269], [5.585, 6.141, 23.651], [3.552, 3.32, 14.987], [0.289, 4.398, 21.679], [5.83, 0.952, 19.444], [9.363, 1.419, 17.912], [7.25, 6.321, 15.82], [0.342, 2.648, 23.636], [2.738, 2.434, 18.337], [6.942, 2.577, 19.991], [4.288, 4.396, 23.272], [5.584, 9.645, 23.641], [2.626, 9.555, 18.148], [1.427, 6.246, 20.054], [2.823, 0.897, 21.874], [6.966, 7.643, 18.034], [4.288, 7.896, 23.272], [1.039, 8.302, 17.699], [2.28, 4.713, 14.483], [0.032, 0.733, 19.471], [2.819, 4.401, 21.876], [0.34, 6.147, 23.637], [0.018, 7.927, 15.782], [0.294, 0.902, 21.678], [4.289, 0.895, 23.271], [8.696, 0.484, 14.992], [9.354, 4.125, 18.293], [8.071, 0.895, 21.884], [8.33, 5.904, 17.511], [3.142, 2.648, 23.687], [3.142, 6.15, 23.692], [4.481, 6.748, 16.346], [4.532, 0.424, 12.015], [9.516, 9.584, 19.636], [0.341, 4.47, 15.111], [3.3, 5.125, 11.998], [10.327, 0.962, 15.983], [2.007, 7.602, 15.176], [6.875, 4.887, 14.713], [1.826, 4.161, 17.912], [10.335, 3.927, 11.563], [6.876, 4.569, 17.963], [6.364, 9.136, 15.812], [8.249, 3.702, 15.725], [5.348, 6.144, 13.52], [3.476, 2.036, 16.451], [0.608, 2.606, 15.329], [7.236, 10.015, 14.232], [5.142, 0.511, 16.531], [3.424, 9.649, 16.098]]}, "structure_after_r2SCAN": {"cell_angstrom": [10.5, 10.5, 29.0], "elements": "O Si Si O O Si Si O O Si O O O O O O Si Si O O O O O Si O O O O O Si O O Si Si Si O O O O O Si O Si O O Si O Si O O O O O O Si Si Si O Si O Si O O O O O Si Si Si O O O O O O O Hf O O Hf Hf O Hf O Hf O O Hf O O O Hf O O Hf O Hf O O Hf O O O O Hf O O O Hf Hf O O O Hf O Hf O Hf O O O Hf O Hf O Hf O O O Hf O O Hf O O Hf O Hf O O O Hf O O Ba O O Sc Ba Sc O Sc O Sc O O O O O O Sc Sc O", "tags": "0111011010010010000011001111000001011000110100110100011000110100110110001221211212112121121222211112112222122112222121112112211212111221221121221111111111111111111", "positions_angstrom": [[3.617, 1.126, 7.43], [1.495, 1.332, 10.853], [7.831, 8.856, 16.96], [10.166, 5.17, 13.093], [2.63, 7.328, 5.603], [6.404, 7.125, 12.67], [5.322, 1.254, 12.872], [6.095, 4.151, 5.84], [7.997, 0.945, 10.22], [1.507, 3.139, 6.226], [9.418, 0.23, 6.057], [1.368, 7.781, 9.855], [2.141, 4.634, 5.987], [0.182, 6.115, 6.049], [6.121, 2.873, 10.187], [10.441, 2.784, 5.894], [6.279, 2.517, 6.03], [1.749, 6.162, 6.379], [7.219, 9.412, 6.909], [8.988, 1.961, 7.98], [6.778, 1.856, 12.411], [8.598, 3.318, 11.156], [2.459, 2.173, 5.329], [8.832, 9.543, 7.01], [6.884, 8.629, 12.853], [4.083, 2.247, 13.101], [7.749, 6.134, 12.801], [3.394, 9.061, 13.154], [9.32, 8.074, 6.614], [2.61, 7.685, 8.699], [4.846, 8.746, 6.37], [6.202, 2.205, 7.629], [6.778, 5.261, 6.831], [2.655, 8.949, 14.598], [9.443, 6.507, 6.985], [0.152, 1.133, 9.96], [4.909, 3.986, 15.046], [1.699, 2.822, 7.821], [9.465, 6.393, 8.617], [7.808, 2.2, 5.579], [9.35, 6.557, 12.705], [5.709, 6.937, 11.147], [3.26, 8.761, 6.146], [9.675, 7.006, 11.17], [5.09, 1.649, 5.314], [9.194, 1.832, 6.355], [2.761, 1.663, 9.889], [3.489, 9.823, 11.722], [9.324, 9.931, 8.508], [0.779, 5.211, 10.287], [3.969, 6.852, 9.012], [2.619, 8.9, 7.624], [6.53, 4.688, 8.33], [2.017, 10.45, 11.526], [7.411, 2.278, 10.972], [3.077, 2.262, 8.457], [6.088, 8.315, 7.276], [6.265, 6.781, 6.786], [0.107, 6.624, 9.862], [1.206, 2.519, 11.873], [3.602, 1.123, 5.799], [3.825, 8.719, 10.56], [8.343, 5.433, 6.486], [1.749, 6.509, 7.987], [5.765, 0.453, 14.209], [1.232, 9.69, 14.847], [5.746, 3.326, 8.708], [9.258, 0.892, 9.193], [4.991, 7.708, 9.973], [5.972, 8.356, 8.909], [3.092, 10.142, 5.296], [4.138, 3.494, 8.557], [1.695, 0.319, 17.588], [0.66, 7.433, 21.31], [0.709, 9.184, 23.265], [9.341, 8.819, 16.348], [2.075, 9.183, 21.79], [9.75, 7.727, 13.723], [4.636, 2.43, 19.169], [7.324, 2.176, 21.809], [0.526, 7.445, 19.221], [5.912, 0.431, 21.32], [8.254, 2.25, 16.755], [4.376, 0.126, 18.151], [9.915, 3.927, 22.901], [9.906, 5.904, 18.768], [8.767, 9.18, 23.33], [0.814, 4.167, 18.902], [1.537, 2.184, 19.534], [8.435, 3.926, 21.522], [6.338, 1.707, 17.012], [7.324, 5.677, 21.808], [3.51, 9.181, 23.325], [8.769, 5.68, 23.33], [2.074, 2.182, 21.788], [6.658, 9.174, 19.815], [6.074, 7.26, 19.243], [7.362, 10.188, 17.717], [5.02, 5.516, 18.608], [7.327, 9.178, 21.804], [1.968, 9.181, 19.644], [4.512, 7.979, 18.221], [5.954, 2.176, 23.281], [5.908, 3.926, 21.322], [2.073, 5.683, 21.79], [3.19, 7.433, 21.506], [10.1, 5.936, 15.914], [8.438, 7.428, 21.517], [9.914, 7.429, 22.9], [6.024, 3.944, 19.203], [7.26, 5.629, 19.732], [5.909, 7.422, 21.322], [8.768, 2.176, 23.334], [9.916, 0.43, 22.899], [5.954, 5.675, 23.281], [3.245, 2.972, 14.736], [0.658, 3.932, 21.309], [6.158, 0.553, 19.151], [9.744, 1.149, 17.75], [7.08, 5.932, 15.839], [0.711, 2.182, 23.266], [3.075, 1.999, 18.04], [7.266, 2.135, 19.687], [4.657, 3.93, 22.903], [5.953, 9.179, 23.272], [2.986, 9.11, 17.881], [1.801, 5.763, 19.652], [3.192, 0.43, 21.504], [7.6, 7.494, 17.824], [4.657, 7.429, 22.903], [1.432, 7.812, 17.338], [2.089, 4.581, 14.412], [0.359, 0.27, 19.179], [3.188, 3.935, 21.506], [0.71, 5.68, 23.267], [0.246, 7.715, 15.509], [0.663, 0.436, 21.308], [4.658, 0.429, 22.901], [8.729, 0.96, 15.259], [9.895, 3.75, 17.39], [8.44, 0.429, 21.514], [8.501, 5.467, 17.265], [3.511, 2.182, 23.317], [3.511, 5.683, 23.322], [4.224, 6.138, 16.285], [4.796, 0.261, 11.692], [9.889, 9.085, 19.237], [0.139, 4.116, 15.07], [2.827, 6.098, 12.532], [10.751, 0.655, 15.927], [2.17, 7.382, 14.619], [6.767, 4.701, 14.502], [2.303, 3.797, 17.585], [10.404, 3.925, 11.489], [7.312, 3.935, 17.67], [6.79, 9.011, 15.685], [8.45, 3.621, 15.156], [5.342, 6.366, 13.601], [3.69, 1.622, 16.13], [1.027, 2.307, 15.204], [7.632, 9.963, 14.178], [5.337, 0.224, 16.222], [3.67, 9.219, 15.827]]}, "run_times": ["melt and quench of 2 cells with the learned potential PET-MAD, 64 runs (163 atoms): 2,089 to 5,390 s each on 4 vCPUs (AMD EPYC, Intel Xeon).", "r²SCAN relaxation, 128 runs (163 atoms): 116 to 1,160 s each on 16 vCPUs (AMD EPYC, Intel Xeon).", "HSE06 single point, 4 runs (163 atoms): 442 to 1,558 s each on 16 vCPUs (AMD EPYC, Intel Xeon)."]}